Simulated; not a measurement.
{"formula": "Y3Ga5O12", "space_group": "Ia-3d", "property": "elastic stiffness", "method": {"name": "r²SCAN, from the stresses under strains of about 1% with the atoms relaxed, at 0 K", "program": "dft", "known_error": "In our tests of r²SCAN on semiconductors and insulators without moments, the bulk modulus was typically 6% from the measured one (167 crystals), and the shear modulus 4%, mostly too high (57)."}, "notes": ["The constants are the independent ones, in Voigt's notation.", "The first three moduli are a polycrystal's, as Hill's means of Reuss's and Voigt's bounds, and they give the sound speeds and the Debye temperature. The hydrostatic bulk modulus is a single crystal's, in the limit of zero pressure. The minimum conductivity is Cahill's estimate of what vibrations alone would carry in the same solid fully disordered, at high temperature, and isn't the crystal's.", "An elastically stable crystal can still have unstable vibrations.", "The remaining notes are on the crystal's structure and ground state.", "The gap in r²SCAN is typically 20 to 30% too narrow, by our tests."], "values": {"bulk_modulus_GPa": 176, "shear_modulus_GPa": 90.0, "young_modulus_GPa": 230, "poisson_ratio": 0.28, "elastically_stable": true, "elastic_constants_GPa": {"C11": 288, "C12": 119, "C44": 93.9}, "density_g_per_cm3": 5.79, "hydrostatic_bulk_modulus_GPa": 176, "bulk_modulus_bounds_GPa": [176, 176], "shear_modulus_bounds_GPa": [89.8, 90.1], "universal_anisotropy_index": 0.01, "bulk_over_shear_modulus": 1.95, "young_moduli_along_x_y_z_GPa": [218, 218, 218], "linear_compressibilities_along_x_y_z_per_TPa": [1.9, 1.9, 1.9], "longitudinal_sound_speed_km_per_s": 7.14, "transverse_sound_speed_km_per_s": 3.94, "mean_sound_speed_km_per_s": 4.39, "debye_temperature_K": 578, "minimum_lattice_thermal_conductivity_W_per_m_K": 1.6}, "measured": ["Measured: C11 287 GPa (single crystal).", "Measured: C11 290.3 GPa (ultrasonic velocities).", "Measured: C11 290.3 GPa (garnet, single crystal, 300 K).", "Measured: C12 117.3 GPa (garnet, single crystal, 300 K).", "Measured: C12 117.3 GPa (ultrasonic velocities).", "Measured: C44 95.52 GPa (garnet, single crystal).", "Measured: C44 95.5 GPa (garnet).", "Measured: Debye temperature 584 K (garnet, single crystal, from elastic constants, from measured elastic constants, Brillouin scattering).", "Measured: Debye temperature 585 K (garnet, from elastic constants).", "Measured: Debye temperature 584.5 K (garnet).", "Measured: Poisson's ratio 0.28 (garnet, single crystal, average from measured elastic constants, Brillouin scattering).", "Measured: Young's modulus 235 GPa (garnet, single crystal, average from measured elastic constants, Brillouin scattering).", "Measured: bulk modulus 175 GPa (garnet, single crystal, from measured elastic constants, Brillouin scattering).", "Measured: density 5.79 g/cm³ (garnet, single crystal, 298 K).", "Measured: shear modulus 92 GPa (garnet, single crystal, average from measured elastic constants, Brillouin scattering)."], "structure": {"cell": {"a": 12.282}, "sites": [["Y", "24c", 0.125, 0, 0.25], ["Ga", "16a", 0, 0, 0], ["Ga", "24d", 0.375, 0, 0.25], ["O", "96h", 0.0276, 0.0552, 0.6499]], "relaxed_in": "r²SCAN", "starting_structure": "a measured one from the Crystallography Open Database"}, "ground_state": {"method": "r²SCAN", "program": "dft", "energy_above_hull_meV_per_atom": 0, "magnetic_order": "none"}, "run_times": {"this_property": ["r²SCAN relaxation in a fixed cell for the elastic constants (80 atoms, 3×3×3 k-mesh, 4 steps): 4 s on one H100 GPU.", "r²SCAN relaxation in a fixed cell for the elastic constants (80 atoms, 3×3×3 k-mesh, 4 steps): 41 s on 16 vCPUs (AMD EPYC).", "Together these used 11 vCPU-minutes and 4 s of an H100."]}}